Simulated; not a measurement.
{"formula": "Sr2AgZn3", "space_group": "Fmmm", "property": "orbital make-up of the electronic states", "method": {"name": "r²SCAN, with Löwdin's projections of the states", "program": "our DFT code", "known_error": "In our tests on 61 crystals, our DFT code and VASP agreed within 0.05 eV on a centre and 1 point on a share nine times in ten, but another choice of orbitals often changes a share by 10 to 60% of itself, and typically moves a centre by 0.1 eV, or by 0.3 for an early metal's d and 0.7 for a metal's p."}, "notes": ["Our DFT code projects the states on free atoms' orbitals, made orthogonal by Löwdin's method, and our own script averages over energy, so counts and shares are approximate.", "A shell's centre is the mean energy of the middle 80% of its filled states, over all its element's atoms, and its marks are the means around their 10% and 90% points. Its count includes its share of the bonds, so a formally empty shell has one too.", "In our tests against measurement (in arXiv:1505.05245 and arXiv:2007.11150), r²SCAN put the d states of Zn and Cd 1.6 to 3.2 eV too high.", "Energies are from the Fermi level, and states are counted down to −12 eV, or −17 for Zn 3d. A shell may have gaps between its marks, so its centre is a mean and needn't be a level. Weight in a distant band can pull a mark far out, and the centre too.", "Densities of states are of both spins, and are converged to about 5%, except beside narrow peaks and in dips. Those at the Fermi level are averaged over about 0.1 eV, so beside a steep edge they take in its tail.", "The empty d shell of Sr is projected on for the shares, and not for the counts.", "The d shell of Sr is wide enough to take in part of the neighbours' states, so its weight at the Fermi level can be too high."], "caution": "Some of these results are doubtful; see the notes after them.", "values": {"filled_shells": {"Ag 4d": {"electrons_per_atom": 9.9, "centre_eV": -5.06, "lower_mark_eV": -5.6, "upper_mark_eV": -4.6}, "Zn 3d": {"electrons_per_atom": 10.0, "centre_eV": -7.39, "lower_mark_eV": -7.7, "upper_mark_eV": -7.1}}, "states_at_the_fermi_level_per_eV_per_atom": 0.64, "mean_states_per_eV_per_atom_in_ranges_from_the_fermi_level": {"−1.5 to 0 eV": 0.42, "−0.3 to 0 eV": 0.6, "0 to 0.3 eV": 0.62, "0 to 1.5 eV": 0.63}, "shares_at_the_fermi_level_percent": {"Sr 4d": 44, "Ag 4d": 1, "the rest": 54}, "states_at_the_fermi_level_per_eV_per_atom_of_its_element": {"Sr 4d": 0.85, "Ag 4d": 0.037, "Zn 3d": 0.006}}, "structure": {"cell": {"a": 8.624, "b": 9.087, "c": 15.657}, "sites": [["Sr", "8f", 0.25, 0.25, 0.25], ["Sr", "8g", 0.244, 0, 0], ["Ag", "8i", 0, 0, 0.1673], ["Zn", "8i", 0, 0, 0.3368], ["Zn", "16m", 0, 0.2447, 0.418]], "relaxed_in": "r²SCAN", "starting_structure": "a calculated one from the Alexandria database"}, "ground_state": {"method": "r²SCAN", "program": "our DFT code", "energy_above_hull_meV_per_atom": 10, "magnetic_order": "none"}, "notes_on_the_results": {"notes": ["Within 1.5 eV of the Fermi level the density of states, per eV and atom and averaged over about 0.1 eV, is highest (0.72) at +0.40 eV. Within 1.5 eV of the Fermi level it is lowest (0.25) at −1.30 eV.", "The rest of the states lies in shells that aren't named, such as most elements' outer s, or in no orbital, as between the atoms. At the Fermi level it is so large that the named shells are a poor description. Most metals' empty p shells aren't projected on, so their neighbours' counts and shares take in part of that weight."]}, "run_times": {"this_property": ["Our DFT code, r²SCAN single point with density of states, 2 runs (12 atoms, 6×6×6 k-mesh, 12×12×12 k-mesh for the density of states): 53 to 55 s each on 16 vCPUs (Intel Xeon).", "Of these, the runs added for the analysis of the shells (methods run: r²SCAN) used 15 vCPU-minutes.", "Of these, the runs added for the analysis of the Fermi level (methods run: r²SCAN) used 14 vCPU-minutes.", "A calculation may also rest on runs that weren't added for it."]}}